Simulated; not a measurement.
{"material": "amorphous B₃₈Si₃₇Ca₂₅ oxide", "family": "silicate glasses and oxynitrides", "design": {"base": "Si", "second": "Ca", "second_percent": 25, "third": "B", "third_percent": 38, "fourth": null, "fourth_percent": 0, "nitrogen": 0}, "nominal_atomic_percent": {"B": 14.84, "Ca": 9.77, "O": 60.94, "Si": 14.45}, "method": "One cell of this glass, which learned potentials quenched from the melt and DFT then relaxed. One cell's values scatter about the glass's. Springs kept the hot anions from pairing. So fast a quench leaves more disorder than a real glass has, and the composition may really crystallise or unmix. VASP then calculated the cells in r²SCAN+rVV10 at one k-point, without spin. A cell counts as relaxed if no force is over 0.15 eV/Å. A learned potential proposes how the ions follow a strain or a field, and directions in which it slides are pinned. That can leave one cell's modulus a fifth too high. The moduli are Voigt's averages, an upper bound. Neighbours are counted within 1.32 times the cation's usual distance to its three nearest anions, and their means are over the cations. The mean bond length averages each kind of bond's median. The formation energy is from the elements' crystals and molecules, whose runs had their own cutoff and k-meshes, with no correction. The electrons' responses are plain r²SCAN's. The spectrum is of independent electrons on a finer mesh, with the empty bands raised by HSE06's shift. Tauc's line is fitted where α is 30,000 to 200,000 per cm, and no gap is given where it ends well below the cells' lowest transitions. The index is at 633 nm, from ε∞ in a finite field, with that spectrum's dispersion.", "check_against_measurements": {"summary": "Against measurements on dense films and bulk glasses of oxides and oxynitrides, this method's mean error, and its root-mean-square error in a change, were: density 1% low and 5% (45 cases); Young's modulus 18% low and 21% (29 cases); index 1% high and 3% (34 cases); dielectric constant κ 3% low and 37% (76 cases); Tauc gap 13% low and 23% (31 cases, and 1 with no value). Over amorphous materials of all sorts, they were 1% high and 2% for 50 bond lengths, and 1% high and 13% for 53 coordination numbers. No formation energy or thermal conductivity was compared.", "properties": {"density": {"bar": "met", "least_change_taken_as_resolved": "12%"}, "Young's modulus": {"bar": "missed, with an error in a change of 21% (23% among films), against a bar of 11% and 64% for predicting no change", "least_change_taken_as_resolved": "26%"}, "refractive index": {"bar": "missed, with an error in a change of 4.1% among films, against a bar of 3.5% and 19% for predicting no change", "least_change_taken_as_resolved": "7%"}, "dielectric constant κ": {"bar": "missed, with an error in a change of 37% (45% among films), against a bar of 15% and 90% for predicting no change", "least_change_taken_as_resolved": "57%"}, "Tauc gap": {"bar": "missed, with an error in a change of 23%, against a bar of 9% and 39% for predicting no change", "least_change_taken_as_resolved": "26%"}, "mean bond length": {"bar": "missed, with an error in a change of 2.7% among films, against a bar of 2% and 22% for predicting no change", "least_change_taken_as_resolved": "4%"}, "mean coordination number": {"bar": "missed, with an error in a change of 13% (15% among films), against a bar of 10% and 69% for predicting no change", "least_change_taken_as_resolved": "17%"}}}, "atoms_in_the_cell": {"B": 14, "Ca": 10, "O": 59, "Si": 14}, "density_g_per_cm3": 2.593, "youngs_modulus_gpa": 58.865, "mean_coordination": 4.447, "mean_bond_length_angstrom": 1.873, "formation_energy_ev_per_atom": -2.936, "static_dielectric_constant": 6.563, "refractive_index": 1.59, "tauc_gap_ev": 6.782, "bulk_modulus_gpa": 48.079, "shear_modulus_gpa": 22.711, "electronic_dielectric_constant": 2.494, "hse06_gap_between_levels_at_gamma_ev": 5.782, "failures": [], "structure_from_the_learned_potential": {"cubic_cell_side_angstrom": 10.701, "positions_angstrom": {"B": [[3.404, 3.294, 5.445], [5.788, 6.182, 10.592], [9.604, 6.404, 9.374], [10.497, 1.812, 8.175], [8.275, 1.951, 8.769], [1.122, 6.424, 8.236], [5.855, 3.91, 1.019], [2.238, 8.662, 8.525], [10.276, 6.316, 6.203], [9.187, 6.288, 3.96], [3.998, 7.568, 3.751], [7.279, 7.481, 10.3], [9.719, 8.509, 6.618], [7.322, 2.908, 6.447]], "Ca": [[8.404, 0.322, 5.556], [9.977, 9.376, 9.609], [5.414, 2.546, 3.673], [3.903, 7.705, 6.597], [3.098, 3.506, 8.232], [7.179, 7.822, 7.532], [6.549, 6.636, 3.031], [0.221, 0.915, 2.355], [9.148, 3.403, 3.541], [1.813, 5.224, 4.557]], "O": [[7.835, 2.056, 7.48], [8.71, 7.21, 9.983], [1.978, 3.116, 6.141], [10.641, 8.702, 5.604], [2.037, 2.756, 1.566], [3.996, 4.447, 6.273], [9.487, 1.229, 8.928], [6.206, 4.804, 0.116], [1.514, 5.16, 8.906], [5.471, 0.03, 9.388], [6.671, 7.032, 0.819], [0.052, 7.056, 9.002], [0.503, 2.858, 8.724], [0.714, 6.008, 6.84], [0.099, 2.03, 4.394], [10.101, 5.799, 4.944], [2.059, 0.592, 5.573], [3.086, 0.04, 10.485], [0.783, 8.314, 3.092], [4.615, 3.821, 1.639], [2.628, 9.946, 2.229], [3.671, 2.761, 10.139], [5.709, 6.467, 6.47], [2.225, 7.793, 0.839], [0.256, 4.175, 0.348], [6.027, 0.336, 4.044], [6.764, 2.973, 1.54], [0.317, 9.753, 0.933], [9.298, 7.142, 6.749], [9.112, 9.401, 7.374], [3.425, 0.92, 7.889], [6.383, 6.777, 9.387], [6.82, 9.297, 5.861], [3.612, 9.085, 8.511], [6.532, 3.952, 6.803], [7.733, 2.475, 9.878], [3.286, 3.536, 4.126], [7.239, 0.481, 0.687], [4.315, 10.047, 5.895], [1.262, 9.496, 8.698], [5.862, 4.83, 4.338], [4.166, 7.013, 2.487], [9.035, 7.655, 3.8], [4.359, 6.366, 10.69], [2.363, 5.344, 1.492], [7.667, 2.541, 5.198], [4.176, 1.338, 1.751], [7.255, 8.961, 10.097], [0.434, 4.384, 2.964], [5.119, 9.655, 1.049], [4.242, 2.077, 5.77], [5.094, 8.397, 4.081], [10.69, 1.439, 6.9], [9.659, 10.25, 3.729], [9.535, 5.038, 9.119], [2.233, 7.317, 8.13], [3.062, 7.185, 4.605], [8.433, 5.466, 3.28], [9.17, 2.06, 1.603]], "Si": [[10.214, 8.796, 4.006], [5.645, 9.765, 4.882], [3.872, 10.599, 9.081], [7.832, 1.993, 0.756], [1.018, 1.856, 5.661], [3.303, 6.604, 1.153], [3.772, 10.549, 1.252], [5.567, 4.97, 5.899], [3.524, 0.71, 6.247], [3.582, 2.698, 0.999], [1.236, 4.198, 1.636], [0.25, 4.292, 9.465], [6.28, 10.104, 10.68], [1.418, 8.907, 1.7]]}}, "structure_relaxed_by_dft": {"cubic_cell_side_angstrom": 10.656, "positions_angstrom": {"B": [[3.392, 3.303, 5.43], [5.759, 6.142, 10.522], [9.561, 6.344, 9.31], [10.478, 1.749, 8.195], [8.239, 1.945, 8.737], [1.126, 6.387, 8.178], [5.827, 3.889, 1.018], [2.224, 8.634, 8.49], [10.184, 6.266, 6.178], [9.114, 6.231, 3.911], [3.964, 7.529, 3.737], [7.246, 7.43, 10.237], [9.664, 8.471, 6.607], [7.273, 2.891, 6.405]], "Ca": [[8.55, 0.365, 5.607], [9.941, 9.316, 9.61], [5.377, 2.534, 3.653], [3.868, 7.692, 6.537], [3.151, 3.495, 8.205], [7.123, 7.886, 7.495], [6.523, 6.644, 3.014], [0.246, 0.936, 2.347], [9.065, 3.366, 3.531], [1.775, 5.193, 4.555]], "O": [[7.844, 2.067, 7.436], [8.671, 7.137, 9.943], [1.967, 3.103, 6.143], [10.555, 8.676, 5.566], [2.006, 2.751, 1.543], [3.968, 4.476, 6.237], [9.435, 1.195, 8.928], [6.189, 4.768, 0.105], [1.529, 5.11, 8.83], [5.461, 0.062, 9.356], [6.63, 7.004, 0.806], [0.061, 7.006, 8.962], [0.528, 2.789, 8.75], [0.695, 5.981, 6.784], [0.042, 1.991, 4.441], [9.989, 5.733, 4.926], [2.087, 0.588, 5.536], [3.081, 0.03, 10.48], [0.76, 8.236, 3.064], [4.586, 3.824, 1.649], [2.651, 9.865, 2.266], [3.694, 2.734, 10.106], [5.701, 6.485, 6.439], [2.209, 7.768, 0.798], [0.248, 4.225, 0.345], [5.816, 0.318, 3.868], [6.723, 2.937, 1.547], [0.335, 9.744, 0.949], [9.224, 7.108, 6.729], [9.085, 9.367, 7.387], [3.399, 0.935, 7.875], [6.347, 6.735, 9.308], [6.89, 9.36, 5.746], [3.607, 9.053, 8.489], [6.502, 3.951, 6.769], [7.677, 2.474, 9.833], [3.246, 3.513, 4.105], [7.267, 0.46, 0.683], [4.365, 10.017, 5.927], [1.248, 9.474, 8.658], [5.833, 4.844, 4.308], [4.153, 7.022, 2.457], [8.967, 7.605, 3.763], [4.322, 6.313, 10.62], [2.34, 5.339, 1.535], [7.585, 2.49, 5.154], [4.144, 1.346, 1.777], [7.232, 8.914, 10.014], [0.401, 4.341, 2.975], [5.132, 9.615, 1.057], [4.252, 2.101, 5.776], [5.07, 8.32, 4.134], [0.026, 1.372, 6.92], [9.615, 10.209, 3.672], [9.502, 4.979, 9.014], [2.226, 7.29, 8.071], [3.006, 7.143, 4.569], [8.378, 5.42, 3.194], [9.166, 2.084, 1.571]], "Si": [[10.144, 8.748, 3.961], [5.635, 9.745, 4.822], [3.856, 10.569, 9.067], [7.81, 1.989, 0.753], [1.023, 1.83, 5.667], [3.283, 6.581, 1.137], [3.785, 10.498, 1.291], [5.547, 4.987, 5.872], [3.545, 0.719, 6.237], [3.562, 2.694, 1.01], [1.209, 4.196, 1.643], [0.263, 4.256, 9.414], [6.28, 10.063, 10.629], [1.426, 8.867, 1.7]]}}, "run_times": ["melt and quench on the learned potential PET-MAD-S 1.6 (with VASP's single points, to correct its pressure), 6 runs (97 to 103 atoms): 6,188 to 9,805 s each on 4 vCPUs (AMD EPYC).", "r²SCAN+rVV10 relaxation in VASP, 6 runs (97 to 103 atoms): 448 to 2,725 s each on 16 vCPUs (AMD EPYC, Intel Xeon).", "r²SCAN response to a field in VASP, 4 runs (97 to 103 atoms): 1,058 to 2,445 s each on 16 vCPUs (AMD EPYC, Intel Xeon).", "r²SCAN response to a field in VASP (again, by damped steps, as the Born charges had missed their sum rule), 2 runs (97 to 103 atoms): 1,399 to 3,211 s each on 16 vCPUs (AMD EPYC, Intel Xeon).", "r²SCAN+rVV10 force constants in VASP, 4 runs (97 to 103 atoms): 589 to 1,004 s each on 16 vCPUs (AMD EPYC, Intel Xeon).", "r²SCAN+rVV10 elastic constants in VASP, 6 runs (97 to 103 atoms): 823 to 3,252 s each on 16 vCPUs (AMD EPYC, Intel Xeon).", "HSE06 levels in VASP, 4 runs (97 to 103 atoms): 188 to 226 s each on 16 vCPUs (AMD EPYC).", "r²SCAN optical spectrum in VASP, 4 runs (97 to 103 atoms): 403 to 897 s each on 16 vCPUs (AMD EPYC, Intel Xeon)."]}